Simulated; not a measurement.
{"fragment": "CH2C(CH)N", "formula": "C3H3N", "face": "CoSi₂(110)", "about": "Part of a network of reactions for the thermal atomic layer deposition of CoSi2 on itself. The slab was cut from the crystal at rev-vdW-DF2's lattice (a = 5.349 Å), and is 7.6 Å thick, with its lowest 60% of atoms held and Co and Si outermost. In rev-vdW-DF2 its surface energy is 16% above that of the lowest face that was tried, (111), at chemical potentials midway between those of the film's equilibria with its two neighbouring solids. In rev-vdW-DF2's tests of this slab with Cl, CO and an adatom, a finer k-mesh than the energies' moved an energy of adsorption by up to 0.03 eV (1.8%), a wider cell (where the site was the same) by 0.02 eV (1.3%), and more held layers by 0.03 eV (1.8%), where the percentages are of those energies' mean size.", "method": "Plane-wave PAW DFT. rev-vdW-DF2 made the structures and vibrations, from starts that learned potentials proposed, and r²SCAN+rVV10, optB88-vdW and RPBE are single points on those structures. optB88-vdW is close kin to rev-vdW-DF2, so their agreement shows little, and RPBE has no dispersion, so it binds large fragments too weakly. A star marks what is adsorbed. Each fragment is alone in its cell on a clean face, where a film that grows is crowded and rough. Energies are electronic, with no zero-point energy unless they say so. The slab is Co30Si60, with its lowest 54 atoms held, in a cell of 1.21 nm² by 22.5 Å, with a dipole correction. Its k-mesh is 2×2 shifted for structures and 3×3 shifted for energies, which are extrapolated from a Gaussian smearing of 0.2 eV. Each energy had a search for lower electronic states. rev-vdW-DF2's also tested for a magnet, and the other methods have spin only where it found one. Free molecules and solids were relaxed in rev-vdW-DF2 too, in cells and meshes of their own, and each method has one cutoff for them and the slab. Atoms count as bonded within 1.22 times the sum of their covalent radii plus 0.1 Å, and hollows of different stacking aren't told apart. Wavenumbers are with the slab held still, so by the reduced mass the stretch of a bond to one of its atoms is too low, by up to about half where that atom is much the lighter.", "search": "The learned potential PET-MAD relaxed 112 starts, which were made by docking it at random sites. It then tried 64 changes to the lowest. Another learned potential relaxed 144 more starts. DFT relaxed 3 of the proposed structures.", "known_errors": ["Against 9 binding energies of H, O and small molecules on Ru, Rh and Ir, derived from measurements, the mean absolute error was 0.33 eV (29% of the mean size) in rev-vdW-DF2, 0.49 (43%) in r²SCAN+rVV10, 0.33 (29%) in optB88-vdW and 0.29 (25%) in RPBE. In rev-vdW-DF2, all of them were too strong. RPBE's error is mostly that of NH₃ and two alkanes, which it binds too weakly or not at all. In rev-vdW-DF2, 7 differences between them of over 0.2 eV (0.61 on average) were 25% off, and 100% had the right sign. So rev-vdW-DF2 missed our pass mark (0.2 eV and 25%, with differences under 50% off and 85% right in sign). Trends between faces are barely tested. No measured case had a halogen, a precursor or a large ligand, or was on Mo or a compound.", "A random 75 early fragments were searched again, about three times as hard and from another seed. In rev-vdW-DF2 that found a state over 0.1 eV lower (3% of a mean formation energy) in 6 of them, by at most 0.8 eV. The larger ones among them had had about 50 to 65 starts on PET-MAD, where later ones have 112."], "first_starts_that_became_something_else_on_PET-MAD": {"cyclo[C(CH)CH2N]*": 11, "cyclo[C(CH2)CHN]*": 6, "cyclo[C(N)CH2CH]*": 3, "CH2C(C)N* + H*": 1, "others": 2}, "formation_energy_eV": {"reaction": "3 CH4(g) + NH3(g) → CH2C(CH)N* + 6 H2(g)", "rev-vdW-DF2": 2.5, "r²SCAN+rVV10": 2.68, "optB88-vdW": 2.52, "RPBE": 4.02, "range": "1.52 eV, 52% of their mean size (0.18 eV without RPBE)", "signs": "agree"}, "in_rev-vdW-DF2": {"bonded": "C to 1 Co and 1 Si (×2); N to 2 Si", "bonds_to_the_slab_Å": {"C1–Si(s)": [1.89], "C1–Co(s)": [2.02], "C4–Si(s)": [2.03], "C4–Co(s)": [2.33], "N7–Si(s)": [1.84, 1.85]}, "own_bonds_Å": {"C1–H2": 1.1, "C1–C3": 1.48, "C3–C4": 1.48, "C4–H5": 1.1, "C4–H6": 1.14, "C3–N7": 1.33}, "bader_charge_e": -2.45, "bader_charges_e": {"C1": -0.86, "H2": 0.06, "C3": 0.55, "C4": -0.55, "H5": 0.07, "H6": 0.01, "N7": -1.73}, "work_function_eV": {"clean": 5.09, "with_it": 4.67}, "d_band_centre_of_the_bonded_atoms_when_clean_eV": -1.17, "largest_move_of_a_slab_atom_Å": 0.15, "wavenumbers_cm-1": "235 287 351 386 411 502 535 610 676 691 735 890 1003 1048 1072 1185 1369 1381 2584 2981 2986", "poses_and_their_eV_above_it_on_the_structures_mesh": [["C to 1 Co and 1 Si (×2); N to 2 Si", 0.0], ["C to 2 Si; C to 1 Si; N to 1 Co and 1 Si", 0.14], ["C to 1 Co and 1 Si; C to 1 Si; N to 1 Co and 1 Si", 0.42]], "structure_Å": "C1 0.00 0.00 1.36; H2 0.48 -0.22 2.33; C3 -1.46 0.21 1.39; C4 -2.38 -0.93 1.57; H5 -2.08 -1.64 2.36; H6 -3.44 -0.61 1.83; N7 -1.95 1.36 0.95; Co(s) 1.10 1.13 0.09; Si(s) 0.52 -1.21 0.01; Co(s) -4.12 -0.77 0.04; Si(s) -2.23 -2.11 -0.07; Si(s) -3.47 1.44 -0.11; Si(s) -0.78 2.38 -0.05"}, "run_times": ["a search for a fragment's poses with the learned potential PET-MAD (97 atoms): 937 s on 16 vCPUs (Intel Xeon).", "relaxations with a learned potential, and not DFT (97 atoms): 20 s on one shared H100.", "rev-vdW-DF2 relaxation of a slab, 4 runs (90 to 97 atoms): 25 to 79 s each on 16 vCPUs (AMD EPYC).", "rev-vdW-DF2 single point on a slab, with a search for lower electronic states, 3 runs (90 to 97 atoms): 28 to 326 s each on 16 vCPUs (AMD EPYC).", "r²SCAN+rVV10 single point on a slab, with a search for lower electronic states, 2 runs (90 to 97 atoms): 154 to 234 s each on 16 vCPUs (AMD EPYC, Intel Xeon).", "optB88-vdW single point on a slab, with a search for lower electronic states, 2 runs (90 to 97 atoms): 46 to 156 s each on 16 vCPUs (Intel Xeon).", "RPBE single point on a slab, with a search for lower electronic states, 2 runs (90 to 97 atoms): 40 to 50 s each on 16 vCPUs (Intel Xeon).", "rev-vdW-DF2 force constants of an adsorbate by finite differences in the DFT code, 2 runs (97 atoms): 275 to 283 s each on 16 vCPUs (AMD EPYC)."]}